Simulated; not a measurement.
{"series": "Ions by the loss of NH2 from M(NH2)(NHtBu)2, in the gas", "what_changes": "the central atom, M", "about": "These values are gathered from the members' own records, and the series may have further members that aren't given here. A pair of members is compared in the methods that have both. The methods disagree on it if two put it in opposite orders, each by more than any stated margin, and it's otherwise too close to tell if one is within that margin. Signs are counted likewise. A percentage is null where the mean size is within the margin. Agreement between methods doesn't show that they're right.", "quantities": [{"quantity": "the threshold at 0 K of dissociative attachment, with the electron on what is lost, in eV", "methods_and_checks": ["A threshold is the least energy that an electron has to bring for the parts at rest, with no barrier or resonance calculated, and a negative one means that the step gives out energy. Single points in PySCF, in a triple-zeta basis with diffuse functions (quadruple zeta for CCSD(T)), on ωB97X-D3(BJ) structures, with a shared spin–orbit shift and, unless the value is vertical, zero-point energy. A member may never have been made. Each ion has the lowest form that any start reached. Other isomers weren't searched for, and may lie lower. Thresholds of attachment aren't checked against measurements."], "members": [{"member": "e⁻ + B(NH2)(NHtBu)2 → B(NHtBu)2 + NH2⁻", "ωB97M-V": 4.6, "PBE0-D3(BJ)": 4.44, "r²SCAN-D4": 4.26, "B2GP-PLYP-D3(BJ)": 4.45}, {"member": "e⁻ + Ga(NH2)(NHtBu)2 → Ga(NHtBu)2 + NH2⁻", "ωB97M-V": 3.12, "PBE0-D3(BJ)": 3.08, "r²SCAN-D4": 2.96, "B2GP-PLYP-D3(BJ)": 3.11}, {"member": "e⁻ + In(NH2)(NHtBu)2 → In(NHtBu)2 + NH2⁻", "ωB97M-V": 2.42, "PBE0-D3(BJ)": 2.33, "r²SCAN-D4": 2.18, "B2GP-PLYP-D3(BJ)": 2.34}, {"member": "e⁻ + P(NH2)(NHtBu)2 → P(NHtBu)2 + NH2⁻", "ωB97M-V": 2.8, "PBE0-D3(BJ)": 2.76, "r²SCAN-D4": 2.62, "B2GP-PLYP-D3(BJ)": 2.7}, {"member": "e⁻ + As(NH2)(NHtBu)2 → As(NHtBu)2 + NH2⁻", "ωB97M-V": 2.3, "PBE0-D3(BJ)": 2.31, "r²SCAN-D4": 2.2, "B2GP-PLYP-D3(BJ)": 2.26}], "agreement": {"margin": 0.05, "all methods": {"on_each_member's_sign": {"agree": 5, "disagree": 0}, "on_each_pair's_order": {"agree": 9, "disagree": 0, "too_close_to_tell": 1}}, "PBE0-D3(BJ) against ωB97M-V": {"on_each_member's_sign": {"agree": 5, "disagree": 0}, "on_each_pair's_order": {"agree": 9, "disagree": 0, "too_close_to_tell": 1}, "mean_difference": -0.064, "mean_absolute_difference_as_percent_of_the_mean_size": 2.2, "mean_absolute_difference_in_changes_between_members_as_percent_of_their_mean_size": 7.4}, "r²SCAN-D4 against ωB97M-V": {"on_each_member's_sign": {"agree": 5, "disagree": 0}, "on_each_pair's_order": {"agree": 9, "disagree": 0, "too_close_to_tell": 1}, "mean_difference": -0.204, "mean_absolute_difference_as_percent_of_the_mean_size": 6.7, "mean_absolute_difference_in_changes_between_members_as_percent_of_their_mean_size": 10.6}, "B2GP-PLYP-D3(BJ) against ωB97M-V": {"on_each_member's_sign": {"agree": 5, "disagree": 0}, "on_each_pair's_order": {"agree": 10, "disagree": 0}, "mean_difference": -0.076, "mean_absolute_difference_as_percent_of_the_mean_size": 2.5, "mean_absolute_difference_in_changes_between_members_as_percent_of_their_mean_size": 6.4}}}, {"quantity": "the threshold at 0 K of dissociative ionisation, in eV", "methods_and_checks": ["A threshold is the least energy that an electron has to bring for the parts at rest, with no barrier or resonance calculated, and a negative one means that the step gives out energy. Single points in PySCF, in a triple-zeta basis with diffuse functions (quadruple zeta for CCSD(T)), on ωB97X-D3(BJ) structures, with a shared spin–orbit shift and, unless the value is vertical, zero-point energy. A member may never have been made. Each ion has the lowest form that any start reached. Other isomers weren't searched for, and may lie lower. The check that follows covers only the members that are marked as within it. On 16 measured thresholds of dissociative ionisation (of halomethanes, three hydrides and three carbonyls), ωB97M-V is off by a mean of 0.25 eV (2.1%), which passes the limit of 3% that was set beforehand, as do its trends."], "members": [{"member": "e⁻ + B(NH2)(NHtBu)2 → B(NHtBu)2⁺ + NH2 + 2 e⁻", "ωB97M-V": 9.93, "PBE0-D3(BJ)": 9.86, "r²SCAN-D4": 9.75, "B2GP-PLYP-D3(BJ)": 9.85}, {"member": "e⁻ + Ga(NH2)(NHtBu)2 → Ga(NHtBu)2⁺ + NH2 + 2 e⁻", "ωB97M-V": 9.57, "PBE0-D3(BJ)": 9.42, "r²SCAN-D4": 9.38, "B2GP-PLYP-D3(BJ)": 9.53}, {"member": "e⁻ + In(NH2)(NHtBu)2 → In(NHtBu)2⁺ + NH2 + 2 e⁻", "ωB97M-V": 9.02, "PBE0-D3(BJ)": 8.81, "r²SCAN-D4": 8.74, "B2GP-PLYP-D3(BJ)": 8.91}, {"member": "e⁻ + P(NH2)(NHtBu)2 → P(NHtBu)2⁺ + NH2 + 2 e⁻", "ωB97M-V": 8.57, "PBE0-D3(BJ)": 8.51, "r²SCAN-D4": 8.37, "B2GP-PLYP-D3(BJ)": 8.45}, {"member": "e⁻ + As(NH2)(NHtBu)2 → As(NHtBu)2⁺ + NH2 + 2 e⁻", "ωB97M-V": 8.52, "PBE0-D3(BJ)": 8.4, "r²SCAN-D4": 8.26, "B2GP-PLYP-D3(BJ)": 8.36}], "agreement": {"margin": 0.05, "all methods": {"on_each_member's_sign": {"agree": 5, "disagree": 0}, "on_each_pair's_order": {"agree": 9, "disagree": 0, "too_close_to_tell": 1}}, "PBE0-D3(BJ) against ωB97M-V": {"on_each_member's_sign": {"agree": 5, "disagree": 0}, "on_each_pair's_order": {"agree": 9, "disagree": 0, "too_close_to_tell": 1}, "mean_difference": -0.122, "mean_absolute_difference_as_percent_of_the_mean_size": 1.3, "mean_absolute_difference_in_changes_between_members_as_percent_of_their_mean_size": 9.9}, "r²SCAN-D4 against ωB97M-V": {"on_each_member's_sign": {"agree": 5, "disagree": 0}, "on_each_pair's_order": {"agree": 9, "disagree": 0, "too_close_to_tell": 1}, "mean_difference": -0.222, "mean_absolute_difference_as_percent_of_the_mean_size": 2.4, "mean_absolute_difference_in_changes_between_members_as_percent_of_their_mean_size": 7.1}, "B2GP-PLYP-D3(BJ) against ωB97M-V": {"on_each_member's_sign": {"agree": 5, "disagree": 0}, "on_each_pair's_order": {"agree": 9, "disagree": 0, "too_close_to_tell": 1}, "mean_difference": -0.102, "mean_absolute_difference_as_percent_of_the_mean_size": 1.1, "mean_absolute_difference_in_changes_between_members_as_percent_of_their_mean_size": 7.3}}}, {"quantity": "the threshold at 0 K of dissociative attachment, with the electron on what remains, in eV", "methods_and_checks": ["A threshold is the least energy that an electron has to bring for the parts at rest, with no barrier or resonance calculated, and a negative one means that the step gives out energy. Single points in PySCF, in a triple-zeta basis with diffuse functions (quadruple zeta for CCSD(T)), on ωB97X-D3(BJ) structures, with a shared spin–orbit shift and, unless the value is vertical, zero-point energy. A member may never have been made. Each ion has the lowest form that any start reached. Other isomers weren't searched for, and may lie lower. Thresholds of attachment aren't checked against measurements."], "members": [{"member": "e⁻ + B(NH2)(NHtBu)2 → B(NHtBu)2⁻ + NH2", "ωB97M-V": 5.01, "PBE0-D3(BJ)": 4.92, "r²SCAN-D4": 4.73, "B2GP-PLYP-D3(BJ)": 4.98}, {"member": "e⁻ + Ga(NH2)(NHtBu)2 → Ga(NHtBu)2⁻ + NH2", "ωB97M-V": 2.16, "PBE0-D3(BJ)": 2.14, "r²SCAN-D4": 2.0, "B2GP-PLYP-D3(BJ)": 2.24}, {"member": "e⁻ + In(NH2)(NHtBu)2 → In(NHtBu)2⁻ + NH2", "ωB97M-V": 1.12, "PBE0-D3(BJ)": 1.04, "r²SCAN-D4": 0.87, "B2GP-PLYP-D3(BJ)": 1.05}, {"member": "e⁻ + P(NH2)(NHtBu)2 → P(NHtBu)2⁻ + NH2", "ωB97M-V": 2.83, "PBE0-D3(BJ)": 2.77, "r²SCAN-D4": 2.62, "B2GP-PLYP-D3(BJ)": 2.79}, {"member": "e⁻ + As(NH2)(NHtBu)2 → As(NHtBu)2⁻ + NH2", "ωB97M-V": 2.09, "PBE0-D3(BJ)": 2.08, "r²SCAN-D4": 1.95, "B2GP-PLYP-D3(BJ)": 2.1}], "agreement": {"margin": 0.05, "all methods": {"on_each_member's_sign": {"agree": 5, "disagree": 0}, "on_each_pair's_order": {"agree": 9, "disagree": 0, "too_close_to_tell": 1}}, "PBE0-D3(BJ) against ωB97M-V": {"on_each_member's_sign": {"agree": 5, "disagree": 0}, "on_each_pair's_order": {"agree": 10, "disagree": 0}, "mean_difference": -0.052, "mean_absolute_difference_as_percent_of_the_mean_size": 2.0, "mean_absolute_difference_in_changes_between_members_as_percent_of_their_mean_size": 2.6}, "r²SCAN-D4 against ωB97M-V": {"on_each_member's_sign": {"agree": 5, "disagree": 0}, "on_each_pair's_order": {"agree": 9, "disagree": 0, "too_close_to_tell": 1}, "mean_difference": -0.208, "mean_absolute_difference_as_percent_of_the_mean_size": 7.9, "mean_absolute_difference_in_changes_between_members_as_percent_of_their_mean_size": 4.3}, "B2GP-PLYP-D3(BJ) against ωB97M-V": {"on_each_member's_sign": {"agree": 5, "disagree": 0}, "on_each_pair's_order": {"agree": 10, "disagree": 0}, "mean_difference": -0.01, "mean_absolute_difference_as_percent_of_the_mean_size": 1.7, "mean_absolute_difference_in_changes_between_members_as_percent_of_their_mean_size": 4.1}}}]}